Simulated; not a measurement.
{"material": "Ru(0001) on SnO(001) (litharge structure)", "family": "metal films on ceramics with which they would react", "design": {"metal": "Ru(0001)", "substrate": "SnO(001)"}, "interface": "Ru(0001) on SnO(001) (litharge structure)", "metal_structure": "hcp", "model": "A clean film on a clean face, at 0 K. It is strained to a common cell with at least six of its atoms to a layer, and never to a smaller one or a multiple of that, even where the two lattices match, so it usually meets the face at many different sites. The work of adhesion is the work to part them, or twice the metal's surface energy if that is less. The contact angle follows from it by the Young–Dupré equation.", "method": "r²SCAN+rVV10 with PAW at 450 eV, in the DFT code. The learned potential PET-MAD searched for the face's reconstruction and the film's placing, and DFT relaxed the lowest that it found, with the ceramic's lower half held and the film's outer layers rigid. There is no dipole correction. Each material's crystal and surface energy, and an insulator's band edges, were calculated once beforehand, and aren't among this design's timed runs.", "check_against_measurements": {"summary": "This method failed its check. On 45 pairs that would react, changes in the work of adhesion were 1.3 J/m² from those of liquid drops, mostly read at second hand, where 0.45 was allowed and predicting none gives 0.94. Under half of the large changes had the right sign. The drops' works were divided by 0.78, for temperature. A real drop lies on the products of its reaction, while this film lies on the unreacted crystal. The angle was not scored, and the height and any barrier are unchecked.", "properties": {}}, "warnings": ["A barrier below about 1 eV may be no barrier at all, since r²SCAN's Fermi level stops near its own conduction edge, which lies up to 0.8 eV below HSE06's."], "caution": "Some of these results are doubtful; see the notes after them.", "work_of_adhesion_J_per_m2": 2.03, "work_to_part_J_per_m2": 2.03, "work_to_part_before_sides_relax_J_per_m2": 2.07, "work_to_part_by_PET_MAD_J_per_m2": 1.41, "given_back_as_sides_relax_J_per_m2": {"film": 0.01, "ceramic": 0.02}, "contact_angle_degrees": 112, "metal_surface_energy_J_per_m2": 3.24, "ceramic_surface_energy_mean_of_both_faces_J_per_m2": 0.26, "first_layer_above_highest_ceramic_atom_angstrom": 2.35, "first_layer_to_nearest_ceramic_atom": {"Ru–Sn": {"least_angstrom": 2.55, "mean_angstrom": 2.86, "film_atoms": 16, "film_atoms_near_the_least": 10, "near_means_within_angstrom": 0.35}, "Ru–O": {"least_angstrom": 3.54, "mean_angstrom": 3.7, "film_atoms": 16, "film_atoms_near_the_least": 14, "near_means_within_angstrom": 0.35}}, "in_the_top_angstrom_of_a_cell_of_the_bare_face": "1 Sn", "area_angstrom2": 100.7, "film_principal_strains": [0.0052, -0.0051], "angle_as_laid_between_film_shortest_in_plane_bond_and_face_shortest_repeat_degrees": 15.3, "k_mesh": [5, 2, 1], "electron_barrier_with_HSE06_edges_eV": -0.05, "ceramic_HSE06_gap_on_its_mesh_eV": 0.25, "barrier_range_over_the_middle_atoms_eV": 0.08, "barrier_definition": "The bulk's HSE06 conduction edge, lined up on the electrostatic potential at the slab's middle atoms, less the slab's r²SCAN+rVV10 Fermi level. The range is the span of those atoms' line-ups. That span is between single sites of a thin, relaxed slab, and isn't the mean's error. In 173 test designs the innermost atoms alone moved the mean by at most about 0.25 eV.", "bulk_HSE06_and_r2SCAN_edges_seconds_on_16_CPUs": 43, "crystals": ["SnO is indexed in P4/nmm, with a = 3.793 Å, c = 4.761 Å, as DFT relaxed it. It started from the Crystallography Open Database's entry 1100021, which PET-MAD relaxed first."], "structure_relaxed_by_PET_MAD": {"cell_angstrom": [[3.793, 3.793, 0.0], [-15.171, 11.379, 0.0], [0.0, 0.0, 27.235]], "elements": ["Sn", "Sn", "Sn", "Sn", "Sn", "Sn", "Sn", "O", "O", "O", "O", "O", "O", "O", "O", "O", "O", "O", "O", "O", "O", "Sn", "Sn", "Sn", "Sn", "Sn", "Sn", "Sn", "Sn", "Sn", "Sn", "Sn", "Sn", "Sn", "Sn", "O", "O", "O", "O", "O", "O", "O", "O", "O", "O", "O", "O", "O", "O", "Sn", "Sn", "Sn", "Sn", "Sn", "Sn", "Sn", "Ru", "Ru", "Ru", "Ru", "Ru", "Ru", "Ru", "Ru", "Ru", "Ru", "Ru", "Ru", "Ru", "Ru", "Ru", "Ru", "Ru", "Ru", "Ru", "Ru", "Ru", "Ru", "Ru", "Ru", "Ru", "Ru", "Ru", "Ru", "Ru", "Ru", "Ru", "Ru", "Ru", "Ru", "Ru", "Ru", "Ru", "Ru", "Ru", "Ru", "Ru", "Ru", "Ru", "Ru", "Ru", "Ru", "Ru", "Ru", "Ru", "Ru", "Ru", "Ru", "Ru", "Ru", "Ru", "Ru", "Ru", "Ru", "Ru", "Ru", "Ru", "Ru", "Ru", "Ru"], "positions_angstrom": [[-11.379, 13.274, 5.5], [-7.586, 9.482, 5.5], [-11.379, 9.482, 5.5], [-3.793, 5.689, 5.5], [-3.793, 9.482, 5.5], [-0.0, 1.896, 5.5], [-0.0, 5.689, 5.5], [-11.379, 11.378, 6.658], [-7.586, 7.585, 6.658], [-7.586, 11.378, 6.658], [-3.793, 3.792, 6.658], [-3.793, 7.585, 6.658], [-11.379, 15.171, 6.658], [-0.0, 3.792, 6.658], [-9.482, 13.275, 6.658], [-5.689, 9.482, 6.658], [-9.482, 9.482, 6.658], [-1.896, 5.689, 6.658], [-5.689, 5.689, 6.658], [1.896, 1.896, 6.658], [-1.896, 1.896, 6.658], [-9.482, 11.378, 7.811], [-5.689, 7.586, 7.811], [-9.482, 7.586, 7.811], [-1.896, 3.793, 7.811], [-1.896, 7.586, 7.811], [-13.275, 11.378, 7.811], [1.896, 3.793, 7.811], [-11.381, 13.286, 10.649], [-7.579, 9.49, 10.588], [-11.389, 9.497, 10.617], [-3.756, 5.669, 10.626], [-7.571, 5.67, 10.592], [0.022, 1.9, 10.66], [0.037, 5.685, 10.654], [-11.383, 11.377, 11.786], [-7.578, 7.58, 11.705], [-7.577, 11.388, 11.79], [-3.756, 3.795, 11.795], [-3.785, 7.568, 11.805], [3.815, 3.805, 11.832], [0.02, 3.79, 11.842], [-9.49, 13.272, 11.828], [-5.681, 9.479, 11.782], [-9.476, 9.487, 11.728], [-1.858, 5.696, 11.831], [-5.68, 5.674, 11.731], [-13.258, 13.287, 11.832], [-1.875, 1.892, 11.832], [-9.489, 11.386, 12.912], [-5.685, 7.569, 12.872], [-9.472, 7.594, 12.878], [-1.849, 3.782, 12.978], [-1.864, 7.573, 12.928], [-13.284, 11.394, 12.976], [1.917, 3.801, 12.997], [-1.03, 5.852, 15.36], [0.846, 7.763, 15.373], [-1.748, 8.478, 15.374], [-4.343, 9.168, 15.375], [0.166, 10.359, 15.371], [-2.45, 11.07, 15.378], [-5.046, 11.777, 15.372], [-7.661, 12.488, 15.371], [-10.266, 13.199, 15.364], [-3.154, 13.677, 15.373], [-5.763, 14.367, 15.378], [-8.348, 15.102, 15.367], [-10.983, 15.81, 15.355], [-13.598, 16.536, 15.355], [-9.092, 17.688, 15.357], [-11.69, 18.427, 15.351], [0.474, 6.242, 17.45], [2.378, 8.136, 17.434], [-0.234, 8.863, 17.456], [-2.846, 9.568, 17.454], [-2.122, 6.952, 17.439], [-0.934, 11.458, 17.446], [-3.55, 12.178, 17.45], [-6.16, 12.876, 17.448], [-8.758, 13.585, 17.444], [-5.442, 10.266, 17.447], [-8.042, 10.981, 17.447], [-6.859, 15.494, 17.447], [-9.478, 16.191, 17.439], [-12.078, 16.913, 17.441], [-11.367, 14.298, 17.44], [-10.18, 18.81, 17.432], [-1.02, 5.852, 19.607], [0.876, 7.748, 19.607], [-1.732, 8.459, 19.607], [-4.339, 9.171, 19.607], [0.165, 10.356, 19.607], [-2.443, 11.067, 19.607], [-5.05, 11.778, 19.607], [-7.658, 12.489, 19.607], [-10.266, 13.2, 19.607], [-3.154, 13.675, 19.607], [-5.762, 14.386, 19.607], [-8.369, 15.097, 19.607], [-10.977, 15.808, 19.607], [-13.584, 16.519, 19.607], [-9.08, 17.704, 19.607], [-11.688, 18.416, 19.607], [0.481, 6.247, 21.734], [2.377, 8.143, 21.734], [-0.23, 8.854, 21.734], [-2.838, 9.566, 21.734], [-2.127, 6.958, 21.734], [-0.942, 11.462, 21.734], [-3.549, 12.173, 21.734], [-6.157, 12.884, 21.734], [-8.764, 13.596, 21.734], [-5.446, 10.277, 21.734], [-8.053, 10.988, 21.734], [-6.868, 15.492, 21.734], [-9.475, 16.203, 21.734], [-12.083, 16.914, 21.734], [-11.372, 14.307, 21.734], [-10.187, 18.811, 21.734]]}, "structure_relaxed_by_DFT": {"cell_angstrom": [[3.793, 3.793, 0.0], [-15.171, 11.379, 0.0], [0.0, 0.0, 27.235]], "elements": ["Sn", "Sn", "Sn", "Sn", "Sn", "Sn", "Sn", "O", "O", "O", "O", "O", "O", "O", "O", "O", "O", "O", "O", "O", "O", "Sn", "Sn", "Sn", "Sn", "Sn", "Sn", "Sn", "Sn", "Sn", "Sn", "Sn", "Sn", "Sn", "Sn", "O", "O", "O", "O", "O", "O", "O", "O", "O", "O", "O", "O", "O", "O", "Sn", "Sn", "Sn", "Sn", "Sn", "Sn", "Sn", "Ru", "Ru", "Ru", "Ru", "Ru", "Ru", "Ru", "Ru", "Ru", "Ru", "Ru", "Ru", "Ru", "Ru", "Ru", "Ru", "Ru", "Ru", "Ru", "Ru", "Ru", "Ru", "Ru", "Ru", "Ru", "Ru", "Ru", "Ru", "Ru", "Ru", "Ru", "Ru", "Ru", "Ru", "Ru", "Ru", "Ru", "Ru", "Ru", "Ru", "Ru", "Ru", "Ru", "Ru", "Ru", "Ru", "Ru", "Ru", "Ru", "Ru", "Ru", "Ru", "Ru", "Ru", "Ru", "Ru", "Ru", "Ru", "Ru", "Ru", "Ru", "Ru", "Ru", "Ru"], "positions_angstrom": [[-11.379, 13.274, 5.5], [-7.586, 9.482, 5.5], [-11.379, 9.482, 5.5], [-3.793, 5.689, 5.5], [-3.793, 9.482, 5.5], [-0.0, 1.896, 5.5], [-0.0, 5.689, 5.5], [-11.379, 11.378, 6.658], [-7.586, 7.585, 6.658], [-7.586, 11.378, 6.658], [-3.793, 3.792, 6.658], [-3.793, 7.585, 6.658], [-11.379, 15.171, 6.658], [-0.0, 3.792, 6.658], [-9.482, 13.275, 6.658], [-5.689, 9.482, 6.658], [-9.482, 9.482, 6.658], [-1.896, 5.689, 6.658], [-5.689, 5.689, 6.658], [1.896, 1.896, 6.658], [-1.896, 1.896, 6.658], [-9.482, 11.378, 7.811], [-5.689, 7.586, 7.811], [-9.482, 7.586, 7.811], [-1.896, 3.793, 7.811], [-1.896, 7.586, 7.811], [-13.275, 11.378, 7.811], [1.896, 3.793, 7.811], [-11.387, 13.294, 10.443], [-7.585, 9.502, 10.397], [-11.413, 9.481, 10.416], [-3.761, 5.685, 10.428], [-7.597, 5.666, 10.397], [0.006, 1.896, 10.454], [-0.005, 5.669, 10.448], [-11.44, 11.362, 11.552], [-7.596, 7.581, 11.488], [-7.564, 11.392, 11.608], [-3.745, 3.8, 11.558], [-3.813, 7.575, 11.617], [3.863, 3.823, 11.621], [-0.069, 3.762, 11.631], [-9.515, 13.22, 11.623], [-5.696, 9.476, 11.601], [-9.484, 9.508, 11.504], [-1.873, 5.735, 11.637], [-5.693, 5.668, 11.508], [-13.253, 13.348, 11.601], [-1.92, 1.824, 11.597], [-9.526, 11.373, 12.714], [-5.713, 7.56, 12.675], [-9.478, 7.608, 12.69], [-1.892, 3.748, 12.776], [-1.866, 7.59, 12.731], [-13.285, 11.401, 12.78], [1.9, 3.797, 12.797], [-1.023, 5.84, 15.141], [0.86, 7.758, 15.159], [-1.74, 8.464, 15.159], [-4.338, 9.175, 15.15], [0.168, 10.354, 15.145], [-2.442, 11.075, 15.161], [-5.052, 11.782, 15.153], [-7.671, 12.502, 15.147], [-10.275, 13.218, 15.136], [-3.166, 13.679, 15.145], [-5.77, 14.384, 15.157], [-8.358, 15.112, 15.145], [-11.003, 15.812, 15.132], [-13.59, 16.543, 15.134], [-9.094, 17.691, 15.137], [-11.676, 18.427, 15.128], [0.477, 6.241, 17.228], [2.383, 8.14, 17.202], [-0.228, 8.866, 17.227], [-2.85, 9.562, 17.225], [-2.128, 6.948, 17.206], [-0.924, 11.464, 17.213], [-3.549, 12.187, 17.219], [-6.166, 12.879, 17.217], [-8.761, 13.578, 17.219], [-5.446, 10.258, 17.212], [-8.032, 10.987, 17.217], [-6.866, 15.501, 17.212], [-9.481, 16.197, 17.205], [-12.081, 16.911, 17.225], [-11.36, 14.304, 17.221], [-10.183, 18.813, 17.196], [-1.022, 5.851, 19.332], [0.875, 7.748, 19.332], [-1.733, 8.459, 19.332], [-4.34, 9.17, 19.332], [0.164, 10.355, 19.332], [-2.444, 11.066, 19.332], [-5.052, 11.778, 19.332], [-7.659, 12.489, 19.332], [-10.267, 13.2, 19.332], [-3.155, 13.674, 19.332], [-5.763, 14.385, 19.332], [-8.37, 15.096, 19.332], [-10.978, 15.808, 19.332], [-13.585, 16.519, 19.332], [-9.081, 17.704, 19.332], [-11.689, 18.415, 19.332], [0.48, 6.246, 21.46], [2.376, 8.143, 21.46], [-0.232, 8.854, 21.46], [-2.839, 9.565, 21.46], [-2.128, 6.958, 21.46], [-0.943, 11.462, 21.46], [-3.55, 12.173, 21.46], [-6.158, 12.884, 21.46], [-8.765, 13.595, 21.46], [-5.447, 10.276, 21.46], [-8.054, 10.988, 21.46], [-6.869, 15.492, 21.46], [-9.476, 16.203, 21.46], [-12.084, 16.914, 21.46], [-11.373, 14.306, 21.46], [-10.188, 18.81, 21.46]]}, "notes_on_the_results": {"known_limit": "The size of a negative barrier is unsure. Such a value says only that this method finds no barrier, with r²SCAN+rVV10's Fermi level above even HSE06's bulk conduction edge. Electrons can then enter the ceramic and bend its bands over 1 to 3 nm, so the value depends on the depth at which it's read, which here is the middle of a thin slab. On TiO₂ and titanates, and less so on NaTaO₃ and WO₃, a negative value may come more from the line-up than from bending, as it depends on which atoms place the edge. Which atoms place the edge correctly wasn't established.", "warnings": ["The ceramic's top, from which the height is taken, is at its highest Sn, and 0.21 Å above the bare face's. Of the atoms in its outer 1 Å, 6 of 7 Sn have risen by 0.10 to 0.21 Å and 9 of 9 O have risen by 0.17 to 0.21 Å. The rest have kept their heights within 0.1 Å.", "With so narrow a gap in HSE06, the slab probably has next to none in r²SCAN, so the barrier means little.", "The ceramic itself would cleave for less than the work of adhesion, at 0.51 J/m².", "By PET-MAD's energies of known phases, these two would react, by 0.05 eV an atom. This is their contact before any new phase has grown."]}, "run_times": ["search of a film's placings with PET-MAD (120 atoms): 61 s on 16 vCPUs (AMD EPYC).", "r²SCAN+rVV10 relaxation of a slab, 5 runs (56 to 120 atoms): 67 to 673 s each on 16 vCPUs (AMD EPYC, Intel Xeon).", "r²SCAN+rVV10 levels of a slab (120 atoms): 253 s on 16 vCPUs (Intel Xeon)."]}